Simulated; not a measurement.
{"formula": "Sc3VNi12", "space_group": "P4/mmm", "property": "magnetocrystalline anisotropy and orbital moments", "method": {"name": "r²SCAN with spin–orbit coupling, in the projected form, by second variation, summed by tetrahedra, without the spins' canting", "program": "dft", "known_error": "On 20 ferromagnetic metals in our tests, given their measured structures and orders, it had the measured easy direction for 16 and the anisotropy constant within a factor of two for 10, but another order can reverse its sign. r²SCAN has no unique form for spins that can tilt. On 60 random magnets with small cells, in the DFT code but with smearing, older PAW data and coarser k-meshes, the spin–orbit part in its multicollinear form, which we trust less, differed from the projected form's by a median of 21%, and had the other sign for 6."}, "notes": ["The anisotropy is for 0 K, and includes the dipolar energy. We haven't tested the orbital moments against measurements.", "An element's sites are numbered as they come in the structure."], "caution": "The crystal's structure or ground state is in some doubt; see the notes after the results.", "structure": {"cell": {"a": 3.631, "c": 14.523}, "sites": [["Sc", "1a", 0, 0, 0], ["Sc", "2g", 0, 0, 0.2535], ["V", "1b", 0, 0, 0.5], ["Ni", "1c", 0.5, 0.5, 0], ["Ni", "1d", 0.5, 0.5, 0.5], ["Ni", "2h", 0.5, 0.5, 0.2576], ["Ni", "4i", 0, 0.5, 0.1275], ["Ni", "4i", 0, 0.5, 0.3868]], "relaxed_in": "r²SCAN", "starting_structure": "a calculated one from the Alexandria database"}, "values": {"anisotropy_constant_MJ_per_m3": 0.045, "anisotropy_energy_meV_per_magnetic_atom": 0.011, "easy_axis": "c", "direction_is_clear_of_the_k_point_error": true, "spin_magnetisation_T": 0.06, "orbital_moments_μB": {"spins along c": {"Ni1": 0.015, "Ni2": 0.004, "Ni3": 0.006, "Ni4": 0.017}, "spins along a": {"Ni1": 0.022, "Ni2": 0.003, "Ni3": 0.006, "Ni4": 0.015}}}, "ground_state": {"method": "r²SCAN", "program": "dft", "energy_above_hull_meV_per_atom": 20, "magnetic_order": "ferromagnetic", "kind_of_order_is_decided_in_this_method": false}, "notes_on_the_results": {"notes": ["Spin–orbit coupling is added to the collinear state by second variation. In r²SCAN the spin moments within atomic spheres are Sc1 −0.07, Sc2 −0.04, V −0.08, Ni1 0.32, Ni2 0.05, Ni3 0.08, Ni4 0.24 μB.", "The easy axis is c. Spins at right angles to it, along a, cost 0.0108 meV per magnetic atom more, so K = 0.045 MJ/m³, to within about 0.011 from the k-points and how they are summed.", "In meV per magnetic atom, the energy along a less that along c is made of +0.0079 from spin–orbit coupling in second variation with smearing, +0.0032 from removing the smearing and −0.0004 from the dipolar fields between the atoms (without a sample's shape). Half the change in each element's spin–orbit energy is Sc −0.0001, V +0.0001, Ni +0.0074. That splits what two elements cause together equally between them, and would add up to the first part if second order were exact.", "Orbital moments are means over a site's atoms, projected on orthogonalised (Löwdin) atomic orbitals, in second variation, and positive where parallel to the atom's spin.", "The anisotropy field 2|K|/M would be 1.84 T and the hardness 3.85, but no field, magnetic hardness or energy product is given as a value where μ₀M is under 0.2 T.", "The dipolar part is summed over the spin density of the run without spin–orbit coupling. It leaves out each atom's field on itself, taking an atom to be all the points that lie nearest to it.", "In its projected form, r²SCAN sees the spin density only along the direction that is being tested, so a tilt of the spins away from that direction has no exchange field. Symmetry lets the spins cant when they lie along some of these directions. The projected form leaves out the energy of that canting, which can exceed the whole anisotropy, and reverse its sign.", "The finest k-mesh has 1,600 points. The directions' energies are summed on it by tetrahedra, which have no smearing but converge more slowly with the k-mesh. The density, the spin and orbital moments and the elements' shares have a Gaussian smearing of 0.1 eV. The PAW data and the cutoff, of 528 eV, are the defaults of the DFT code.", "The remaining notes are on the crystal's structure and ground state.", "The magnetic order is undecided, since the lowest states are too close to rank with confidence. DFT often gives a metal weak moments that the real one lacks, so this one's may not be real."]}, "run_times": {"this_property": ["r²SCAN single point (16 atoms, 200 k-points, spin-polarised): 24 s on 8 vCPUs (Intel Xeon).", "NumPy and SciPy, dipolar sum over the spin density: 6 s on 8 vCPUs (Intel Xeon).", "r²SCAN single point with force-theorem magnetic anisotropy, continued from the converged state (16 atoms, 200 k-points, 1,600-point k-mesh for the non-self-consistent bands, spin-polarised): 3.4 min on 8 vCPUs (Intel Xeon).", "Together these used 31 vCPU-minutes."]}}